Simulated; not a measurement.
{"formula": "Sc6Bi2Sb3Te", "space_group": "C2/m", "property": "Bader charges", "method": {"name": "r²SCAN+rVV10, with Bader's analysis of the density", "program": "our DFT code", "known_error": "In our tests on over 100 crystals, our DFT code's and VASP's mean charges of an element differed by 0.01 e in the median, and by about 0.3 e at most, in perchlorates, where our DFT code's match a calculation with all the electrons."}, "notes": ["A Bader charge is not an oxidation state: in a salt it's usually smaller, and in an alloy it also counts how the atoms share the space.", "Our own script averages the atoms' charges, and gives any maximum of the density on a bond between two like atoms of a non-metal or metalloid to those atoms.", "Electrons between the atoms, as in an electride, count as an atom's unless the density has a maximum there.", "The values leave out spin–orbit coupling."], "values": {"mean_charges_e": {"Sc": 1.57, "Bi": -1.53, "Sb": -1.66, "Te": -1.37}, "mean_basin_volumes_Å3": {"Sc": 12.4, "Bi": 39.8, "Sb": 38.6, "Te": 38.5}}, "structure": {"cell": {"a": 18.188, "b": 4.172, "c": 8.345, "beta": 103.26}, "sites": [["Sc", "4i", 0.1652, 0, 0.0871], ["Sc", "4i", 0.1689, 0, 0.5799], ["Sc", "4i", 0.4984, 0, 0.7566], ["Bi", "4i", 0.3337, 0, 0.1675], ["Sb", "2a", 0, 0, 0], ["Sb", "4i", 0.3339, 0, 0.6663], ["Te", "2c", 0, 0, 0.5]], "relaxed_in": "r²SCAN+rVV10", "starting_structure": "a calculated one from the Alexandria database"}, "ground_state": {"method": "r²SCAN+rVV10", "program": "our DFT code", "energy_above_hull_meV_per_atom": 7, "magnetic_order": "none"}, "run_times": {"this_property": ["Our DFT code, r²SCAN+rVV10 single point with Bader charges (12 atoms, 288 k-points): 26 s on 16 vCPUs (AMD EPYC)."]}}